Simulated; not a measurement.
{"title": "the first reaction of F₂ near the Ge–Si dimer bond of (*Si)₂(*SiH)GeH, on Si(100)-(2×1), with one H on each dimer atom", "sort": "an etchant's first reaction at a bond", "process": "chemical etching, by neutral molecules or atoms in a vacuum, with no ions, light or solvent", "equation": "the surface + F₂(g) → F (on a further Si51 and a further Si56) + F (on its neighbour Si52), with the surface's Si51–Si56 parted", "notation": "A star marks an atom that is bound to the rest of the solid, a dot a dangling bond, and (g) one molecule or atom in the gas.", "surface": "Si(100)-(2×1), with one H on each dimer atom. Ge took the place of the reacting Si atom.", "molecules": ["F₂, fluorine"], "method": {"slab": "The slab was cut from the bulk crystal, with 7 atomic layers and an H-capped back. The lowest 2 layers and their H are held. For this record DFT relaxed all but the 32 held atoms of the slab's 80 (GeSi₅₅H₂₄), in a periodic cell of 10.87 by 10.87 Å at 90° (1.18 nm²) that is 25 Å high.", "dft": "Plane-wave PAW DFT, with a cutoff of 570 eV (around which the plane waves fade out), a 2×2 mesh of k-points shifted from Γ by 0.5 and 0.5 of a step, Gaussian smearing of 0.01 eV and a dipole correction. Each gas is one molecule in a box, at the same cutoff. Structures were converged on r²SCAN+rVV10's own forces, to 0.03 eV/Å unless a doubt says otherwise, by our optimiser, in which a learned potential only chooses the next point. Each energy is then a single point with a search for lower electronic states, magnetic ones included. The values in HSE06-D3(BJ), rev-vdW-DF2, RPBE and ωB97M-V are such single points on r²SCAN+rVV10's structures, and not those methods' own minima or saddles. RPBE has no dispersion term, so can put a state that dispersion binds, as it does a large adsorbed molecule, far too high.", "search": "Paths were searched with the potential PET-MAD (PET-MAD-S 1.6, learned from r²SCAN without spin), with D3(BJ) added. From 3 choices of reacting atoms it relaxed 80 poses with the bonds half made, tried to climb from 16 of them to saddles, and drove the bonds from 10 other starts, and found 10 paths, repeats included. The choices were of these sorts: end on; side on. One of the lowest paths was then tried in DFT. A lower path, or another reaction altogether, may exist. Any barrier between the gas and the path's start wasn't searched for in DFT. Beside those counts, a second search from 40 new starts, with another learned potential, offered DFT no further path. Paths that begin after some other reaction were refused.", "zero_point_terms": "They are harmonic, from the vibrations of 12 atoms at and around the reacting bonds, with all the others held.", "warnings": "The optimiser's points go through the program's interface for dynamics, which can warn of a trajectory's energy whenever the search jumps to an unrelated structure. A real change of electronic state at a given structure shows against its single point, and is then listed as a doubt."}, "known_errors": ["Where 17 saddles from the same search were set against experiments, mostly for small molecules on silicon and metals, r²SCAN+rVV10's energy from the gas was off by 0.38 eV on average (70% of their mean size), and too low in 16. Against seven measured activation energies of eliminations from silanes, halodisilanes and germanes in the gas, r²SCAN+rVV10 with zero-point terms was off by 0.18 eV on average (8%), and missed our mark on the changes between like reactions (0.28 eV off, or about 100% of their mean size). On those molecules ωB97M-V (7%) and CCSD(T) (5%) met our marks. The highest step of one atom's removal didn't predict the measured activation energies of eight whole etches of Si and SiO₂, and missed our mark. Three of those, all by halogens or their atoms, had a stage for which no path to a stable product was found, and the other five were off by 0.8 eV on average (about 80%).", "In a random 44 steps with a whole barrier, a harder search from another seed moved that by a mean 0.04 eV (3%), and lowered no highest saddle by over 0.05 eV, but in two it found only a barrier 0.3 or 0.5 eV (5 or 48%) higher. Of eight with a partial or stray path, it lowered one by 1.05 eV (75% of those barriers' mean). Of 11 with no barrier, it gave a saddle in one. ", "Energies are electronic ones, extrapolated to no smearing, with no zero-point, thermal or entropy terms and no spin–orbit coupling. They hold for this slab and coverage, and the slab's size wasn't varied for this case.", "Only this bond was searched, so the etchant may react more easily at another. "], "doubts": ["This is the flat monohydride, whereas a wafer that was last cleaned in HF is rougher and richer in H.", "Some of these results are doubtful; see the notes after them."], "reacting_bonds": {"mechanism_searched": "A search for the cleavage of just this bond found no path from the whole etchant and surface. So this one asked only for one F–F bond's parting beside it, and the equation tells what followed.", "how_the_search_began": "side on", "bonds_to_break": ["F81–F82"], "pairs_that_the_search_drew_together": ["Ge49–F81", "Si52–F82"], "bonds_free_to_break_or_stay": ["Ge49–Si52"]}, "outcome": "No barrier was found along this path. DFT followed it downhill to the reacted state. It starts 0.08 eV below the reactants apart, with the gas's nearest atom 2.7 Å from one of the surface's.", "values": [{"quantity": "barrier from the path's start to its end", "definition": "No saddle was found, in r²SCAN+rVV10. The other methods didn't test that.", "eV": {"r²SCAN+rVV10": 0.0}}, {"quantity": "reaction energy", "definition": "The energy of the path's end less that of the reactants apart. It's negative where the step releases energy. The product is the minimum in which this path ends, and may not be the lowest.", "eV": {"r²SCAN+rVV10": -5.96, "HSE06-D3(BJ)": -5.7, "rev-vdW-DF2": -5.73, "RPBE": -5.04, "ωB97M-V": -6.06}, "agreement": "The slab's 4 methods with dispersion agree on the sign, and span 0.36 eV, or 6% of r²SCAN+rVV10's value. RPBE, without dispersion, has the same sign as r²SCAN+rVV10.", "zero_point_term_to_add_eV": {"r²SCAN+rVV10": 0.05}}], "states": {"about": "All of these are r²SCAN+rVV10's, unless a key names another method. An atom's number is its place in the cell, and a bonded neighbour is any atom within about 1.3 times the sum of the covalent radii, which at a saddle can be a mere contact. Energies count from the surface before the step, with any arriving gas far away. Stiff vibrations are the harmonic ones above 1300 cm⁻¹, of the atoms around the reacting bonds alone. Bader's charges are left out where their basins were doubtful, and on a slab with covalent bonds between like atoms, where their signs can mislead. Löwdin's are on another scale, and are too positive by the electrons that their orbitals miss, as their mean shows. A slab's gap and edges are those of the whole thin slab at its k-points, surface states and underside included, so they aren't the material's own. Those points omit Γ, so they can overstate even the slab's gap, and serve only to compare states. Where a molecule has no bound empty level, its LUMO is a state of its box. The dipole is the whole cell's, and is positive where its positive end is on top.", "in_order": [{"state": "the surface before the step", "is": "a minimum", "lengths_Å": {"Ge49–Si52": 2.45}, "stiff_vibrations_per_cm": [2065, 2160], "bonded_neighbours_Å": {"Ge49": "H73 1.54, Si48 2.39, Si41 2.39, Si52 2.45", "Si52": "H76 1.49, Si43 2.35, Si44 2.35, Ge49 2.45"}, "loewdin_charges_e": {"Ge49": 0.03, "Si52": 0.18, "mean of all atoms": 0.04}, "gap_eV": {"r²SCAN+rVV10": 1.7, "HSE06-D3(BJ)": 2.12}, "band_edges_from_the_vacuum_eV": {"r²SCAN+rVV10": {"highest_filled": -5.23, "lowest_empty": -3.53}, "HSE06-D3(BJ)": {"highest_filled": -5.47, "lowest_empty": -3.34}}, "dipole_e_Å": 0.04}, {"state": "the arriving gas", "is": "a molecule of F₂", "lengths_Å": {"F81–F82": 1.4}, "bonded_neighbours_Å": {"F81": "F82 1.40", "F82": "F81 1.40"}, "loewdin_charges_e": {"F81": 0.02, "F82": 0.02, "mean of all atoms": 0.02}, "homo_lumo_gap_eV": {"r²SCAN+rVV10": 4.73, "HSE06-D3(BJ)": 7.19}}, {"state": "the path's start", "is": "no minimum, but the point from which DFT's free relaxation began, as the potential's search placed it", "energy_eV": -0.08, "lengths_Å": {"F81–F82": 1.45, "Ge49–F81": 3.6, "Si52–F82": 3.61, "Ge49–Si52": 2.45}}, {"state": "the path's end", "is": "a minimum", "energy_eV": -5.96, "lengths_Å": {"F81–F82": 2.7, "Ge49–F81": 2.9, "Si52–F82": 3.88, "Ge49–Si52": 2.46}, "stiff_vibrations_per_cm": [2057, 2136], "bonded_neighbours_Å": {"Ge49": "H73 1.54, Si41 2.38, Si48 2.41, Si52 2.46", "Si52": "H76 1.49, F81 1.70, Si43 2.38, Si44 2.59, Ge49 2.46", "F81": "Si52 1.70", "F82": "Si56 1.79, Si51 1.81"}, "loewdin_charges_e": {"Ge49": 0.02, "Si52": 0.65, "F81": -0.54, "F82": -0.4, "mean of all atoms": 0.04}, "gap_eV": {"r²SCAN+rVV10": 1.25, "HSE06-D3(BJ)": 1.69}, "dipole_e_Å": -0.09, "other_bonds_since_the_reactants": "Si51–F82, Si52–F81 and Si56–F82 formed, and Si51–Si56 parted"}]}, "structures": {"about": "Positions in Å of the reacting groups and the atoms that hold them, with the vacuum along +z. The minima and saddles are r²SCAN+rVV10's. The slab is periodic in its plane, so two bonded atoms may be printed a cell apart.", "the path's start": "Si41 4.17 6.73 13.71; Si43 4.00 1.44 13.73; Si44 6.72 4.16 13.72; Si48 1.42 3.99 13.72; Ge49 3.22 4.94 14.98; Si51 2.21 0.51 14.95; Si52 4.95 3.20 14.96; Si56 0.50 2.21 14.95; H73 2.80 5.36 16.39; H76 5.37 2.80 16.33; F81 4.51 4.51 18.32; F82 3.50 3.48 18.25", "the path's end": "Si41 4.17 6.75 13.70; Si43 4.11 1.44 13.75; Si44 6.55 4.06 13.82; Si48 1.47 4.07 13.73; Ge49 3.25 5.02 15.04; Si51 2.55 0.13 14.90; Si52 4.73 3.07 15.37; Si56 0.17 2.54 14.92; H73 2.69 5.53 16.38; H76 5.81 2.93 16.39; F81 3.52 2.48 16.42; F82 1.29 1.28 15.50"}, "notes_on_the_results": {"doubts": ["By the path's end, Si51–Si56 parted too. The search didn't ask for that, and the energies include it."]}, "run_times": ["r²SCAN+rVV10 relaxation, with the learned potential PET-MAD choosing the steps, 6 runs (80 to 82 atoms): 50 to 86 s each on 16 vCPUs (AMD EPYC, Intel Xeon).", "r²SCAN+rVV10 single point, with a search for lower electronic states, 8 runs (80 to 82 atoms): 64 to 297 s each on 16 vCPUs (AMD EPYC, Intel Xeon).", "search for the step's paths with the learned potential PET-MAD and D3(BJ), 2 runs (82 atoms): 686 to 4,886 s each on 16 vCPUs (AMD EPYC).", "starts for a second search with the learned potential PET-MAD and D3(BJ), 2 runs (82 atoms): 193 to 323 s each on 8 vCPUs (AMD EPYC).", "searches for saddles and their ends with a learned potential, and not DFT, 2 runs (82 atoms): 46 to 133 s each on one shared H100.", "r²SCAN+rVV10 relaxation of a molecule in the DFT code, with the learned potential PET-MAD choosing the steps (2 atoms): 16 s on 8 vCPUs (AMD EPYC).", "r²SCAN+rVV10 single point of a molecule in the DFT code, with a search for lower electronic states (2 atoms): 18 s on 8 vCPUs (AMD EPYC).", "r²SCAN+rVV10 search for saddles and their ends in the DFT code, with the learned potential PET-MAD choosing the steps, 2 runs (82 atoms): 248 to 1,240 s each on 16 vCPUs (AMD EPYC).", "search for the lowest product with the learned potential PET-MAD and D3(BJ) (82 atoms): 365 s on 16 vCPUs (AMD EPYC).", "rev-vdW-DF2 single point of a molecule in the DFT code, with a search for lower electronic states (2 atoms): 8 s on 8 vCPUs (AMD EPYC).", "RPBE single point of a molecule in the DFT code, with a search for lower electronic states (2 atoms): 5 s on 8 vCPUs (AMD EPYC).", "HSE06-D3(BJ) single point of a molecule in the DFT code, with a search for lower electronic states (2 atoms): 14 s on 8 vCPUs (AMD EPYC).", "ωB97M-V single point of a molecule in the DFT code, with a search for lower electronic states (2 atoms): 33 s on 8 vCPUs (AMD EPYC).", "rev-vdW-DF2 single point, with a search for lower electronic states, 4 runs (80 to 82 atoms): 54 to 89 s each on 16 vCPUs (AMD EPYC, Intel Xeon).", "RPBE single point, with a search for lower electronic states, 4 runs (80 to 82 atoms): 30 to 46 s each on 16 vCPUs (AMD EPYC, Intel Xeon).", "HSE06-D3(BJ) single point, with a search for lower electronic states, 3 runs (80 to 82 atoms): 15 to 18 s each on one H200.", "ωB97M-V single point, with a search for lower electronic states, 3 runs (80 to 82 atoms): 36 to 38 s each on one H200.", "r²SCAN+rVV10 force constants by finite differences in the DFT code, 3 runs (80 to 82 atoms): 788 to 1,122 s each on 16 vCPUs (AMD EPYC 9755).", "r²SCAN+rVV10 force constants by finite differences in the DFT code (2 atoms): 20 s on 8 vCPUs (AMD EPYC).", "search for open lines to the bond with the learned potential PET-MAD and D3(BJ) (82 atoms): 567 s on 16 vCPUs (AMD EPYC).", "r²SCAN+rVV10 search for a direct attack in the DFT code, with the learned potential PET-MAD choosing the steps, 2 runs (82 atoms): 124 to 467 s each on 16 vCPUs (AMD EPYC, Intel Xeon).", "search for an intact product with the learned potential PET-MAD and D3(BJ) (82 atoms): 363 s on 16 vCPUs (Intel Xeon).", "HSE06-D3(BJ) single point, with a search for lower electronic states (82 atoms): 288 s on 16 vCPUs (AMD EPYC).", "ωB97M-V single point, with a search for lower electronic states (82 atoms): 933 s on 16 vCPUs (AMD EPYC)."]}